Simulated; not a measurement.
{"formula": "ScTaV2O6", "space_group": "R3", "property": "surface energy and band edges", "of": {"face": "(1 0 -1 4)", "terminations": ["O, with O at 0.70 Å, O at 0.79 Å and 2 V at 1.02 Å beneath it as cut", "O, with 2 O at 0.88 Å beneath it as cut"]}, "method": {"name": "r²SCAN+U (U = 1 eV on V) on a slab", "program": "dft"}, "notes": ["The cut parts a slightly buckled plane of atoms, and a face that ends in the whole plane can have very different values.", "The cut breaks 10.0 V–O (2.12 to 2.15 Å), 7.5 Sc–O (2.04 to 2.23 Å) and 2.5 Ta–O (2.08 Å) bonds per nm², for the two new faces together.", "The slab's two sides differ, so its energy and stress are their means, and any pair of numbers is in the order of the terminations.", "With a U, the d or f electrons at a face may have several states, and no other was sought.", "The slab is bare and stoichiometric. A learned potential (PET-OMat) chose its cut.", "The values leave out spin–orbit coupling.", "The remaining notes are on the crystal's structure and ground state.", "In our tests on oxides, the gap in r²SCAN with a U missed measured ones by 0.5 eV on average, and was about as often too wide as too narrow.", "r²SCAN+U can choose the wrong magnetic order, or give one to a crystal that really has none."], "caution": "Some of these results are doubtful; see the notes after them.", "structure": {"cell": {"a": 5.225, "c": 14.32}, "sites": [["Sc", "3a", 0, 0, 0], ["Ta", "3a", 0, 0, 0.4961], ["V", "3a", 0, 0, 0.2979], ["V", "3a", 0, 0, 0.7978], ["O", "9b", 0.0304, 0.6892, 0.5613], ["O", "9b", 0.0417, 0.3651, 0.0658]], "relaxed_in": "r²SCAN+U (U = 1 eV on V)", "starting_structure": "a calculated one from the Alexandria database", "slab": {"atoms": 60, "thickness_A": 16.8, "surface_cell": {"a": 5.22, "b": 7.69, "gamma": 90.0}}}, "values": {"mean_surface_energy_J_per_m2": null, "ionisation_energy_eV": null, "electron_affinity_eV": null}, "ground_state": {"method": "r²SCAN+U", "program": "dft", "energy_above_hull_meV_per_atom": 6, "magnetic_order": "ferrimagnetic"}, "notes_on_the_results": {"notes": ["As cut, the slab has an electric field inside, from a polar cut or from charge that passes between its sides, and it wasn't relaxed. Another termination of this face needn't have one. Such a field tilts a slab's levels, and makes its energy depend on its thickness. So its figures are unreliable, and none is given as a value.", "The remaining notes are on the crystal's structure and ground state.", "The lowest calculated mixture of competing phases rests on the fitted energy of V, with which that metal's compounds are usually off by 0.1 eV for each of its atoms, and seldom by over 0.3. Alloys and other metal-rich compounds of V are left out in r²SCAN+U, and one of them might lower the mixture.", "Its opposed V moments are equal, as in an antiferromagnet, and it counts as ferrimagnetic only because no symmetry relates their sites."], "on_the_method": {"known_error": "None applies, since it gives no value."}}, "run_times": {"this_property": ["The learned potential PET-OMat, first guess at the structure, which DFT may not use (10 atoms): 9 s on 4 vCPUs (Intel Xeon).", "The learned potential PET-OMat, screening and relaxations of candidate slabs, 4 runs (at most 96 atoms): from 69 s (1 face) to 4.2 min (14 faces) on 16 vCPUs, summing to 9.3 min.", "r²SCAN+U single point, 23 runs (spin-polarised): from 26 s (20 atoms, 63 k-points) to 20 min (60 atoms, 88 k-points, cell with vacuum) on 16 vCPUs, summing to 1.8 h.", "r²SCAN+U single point, 4 runs (10 atoms, spin-polarised): from 33 s to 48 s (both of those: 96 k-points) on 4 vCPUs (Intel Xeon), summing to 2.5 min.", "r²SCAN+U single point, 2 runs (100 atoms, 64 k-points, spin-polarised, cell with vacuum): 18 to 25 min each on 32 vCPUs (Intel Xeon).", "r²SCAN+U relaxation in a fixed cell, 6 runs (spin-polarised, cell with vacuum): from 52 s (30 atoms, 49 k-points, 5 steps) to 26 min (100 atoms, 25 k-points, 5 steps) on 16 vCPUs, summing to 43 min.", "r²SCAN+U single point with band energies (50 atoms, 121 k-points, bands at 14 k-points, spin-polarised, cell with vacuum): 2.9 min on 16 vCPUs (Intel Xeon).", "r²SCAN+U single point with band energies (10 atoms, 4×4×4 k-mesh, bands at 1 k-point, spin-polarised): 15 s on 4 vCPUs (Intel Xeon).", "r²SCAN+U single point with band energies (100 atoms, 64 k-points, bands at 20 k-points, spin-polarised, cell with vacuum): 21 min on 32 vCPUs (Intel Xeon).", "HSE06 single point with band energies (10 atoms, 4×4×4 k-mesh, bands at 4 k-points, spin-polarised): 36 s on 16 vCPUs (AMD EPYC).", "HSE06 single point (30 atoms, 16 k-points, spin-polarised, cell with vacuum): 52 min on 16 vCPUs (Intel Xeon).", "HSE06 single point (60 atoms, 9 k-points, spin-polarised, cell with vacuum): 25 min on 16 vCPUs (Intel Xeon).", "Together these used 99 vCPU-hours.", "These runs were for 6 cuts of its faces together."]}}